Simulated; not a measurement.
{"series": "infrared bands: on Si(100)-(2×1), with one H on each dimer atom: MCl₄ binds at Si–H and loses Cl as HCl", "what_changes": "the central atom M", "about": "These values are gathered from the members' own records, and the series may have further members that aren't given here. A pair of members is compared in the methods that have both. The methods disagree on it if two put it in opposite orders, each by more than any stated margin, and it's otherwise too close to tell if one is within that margin. Signs are counted likewise. A percentage is null where the mean size is within the margin. Agreement between methods doesn't show that they're right.", "quantities": [{"quantity": "the harmonic wavenumber of the highest heavy-atom stretch of Hal on M, after the step, in cm⁻¹", "methods_and_checks": ["Plane-wave PAW DFT on slabs in VASP 6.6.1, with each method's force constants at its own minimum, for the atoms around the named group alone. In the quantity's name, M stands for an added group's central atom, A for one of the face's own atoms other than C, N, O or a chalcogen, and Hal for a halogen. A mean is over r²SCAN+rVV10's modes of that motion, by our code's assignment, whatever their phase or intensity, so neither it nor a highest mode need be where a member's band peaks. The other methods' modes are matched to those. Anharmonicity, which these values lack, lowers a stretch of H by about 4%, or more if it's hydrogen-bonded. Against 31 measured bands of groups on semiconductors, r²SCAN+rVV10's wavenumbers (with anharmonicity for stretches of H, and otherwise harmonic) are a median 0.6% off, or 12 cm⁻¹, with 12 too high. 30 are within 6%, and the worst is 7% off. Of 23 differences of 20 cm⁻¹ or more between like bands, 23 have the right sign, and their median error is 30%. That passed our marks, which were a median of 2.5%, nine in ten within 6%, four signs in five, and differences to 50%."], "members": [{"member": "Hf", "note": "Here it's the highest heavy-atom stretch of Cl on Hf.", "r²SCAN+rVV10": 396.0, "rev-vdW-DF2": 387.0, "PBEsol": 394.0}, {"member": "Si", "note": "Here it's the highest heavy-atom stretch of Cl on Si.", "r²SCAN+rVV10": 570.0, "rev-vdW-DF2": 547.0, "PBEsol": 559.0}], "agreement": {"margin": 10.0, "all methods": {"on_each_member's_sign": {"agree": 2, "disagree": 0}, "on_each_pair's_order": {"agree": 1, "disagree": 0}}, "rev-vdW-DF2 against r²SCAN+rVV10": {"on_each_member's_sign": {"agree": 2, "disagree": 0}, "on_each_pair's_order": {"agree": 1, "disagree": 0}, "mean_difference": -16.0, "mean_absolute_difference_as_percent_of_the_mean_size": 3.3, "mean_absolute_difference_in_changes_between_members_as_percent_of_their_mean_size": 8.0}, "PBEsol against r²SCAN+rVV10": {"on_each_member's_sign": {"agree": 2, "disagree": 0}, "on_each_pair's_order": {"agree": 1, "disagree": 0}, "mean_difference": -6.5, "mean_absolute_difference_as_percent_of_the_mean_size": 1.3, "mean_absolute_difference_in_changes_between_members_as_percent_of_their_mean_size": 5.2}}}]}